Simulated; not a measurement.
{"formula": "V3MnFe2", "space_group": "P4/mmm", "property": "plasma frequency and Fermi velocity", "method": {"name": "r²SCAN", "program": "The DFT code and BoltzTraP2 26.3.1", "known_error": "In our tests on 28 metals, its plasma frequencies missed the measured ones by 13% in the median and were mostly too high, most of all in the magnets Fe and FeSn, at 1.7 and 2.6 times the measured."}, "notes": ["BoltzTraP2 interpolated the bands from 576 irreducible k-points. The sums over the Fermi surface are at 300 K, without spin–orbit coupling. The plasma frequency is Drude's, unscreened. All electrons are taken to have one mean free path λ, which isn't calculated. Correlations that make electrons heavier are left out.", "These are the figures of the magnetic order that is given, and can change much with that order.", "The remaining notes are on the crystal's structure and ground state.", "r²SCAN puts the magnetic metals Cr, Fe and Co too low in energy beside many of their compounds, so one that has been made can seem unstable, most of all where that element is among its competing phases.", "r²SCAN can give a metal moments that are too large, or that the real one lacks, and can choose the wrong order.", "r²SCAN's large moments on V made several metals' volumes over 5% too large in our tests."], "structure": {"cell": {"a": 2.969, "c": 8.936}, "sites": [["V", "1a", 0, 0, 0], ["V", "2g", 0, 0, 0.3297], ["Mn", "1d", 0.5, 0.5, 0.5], ["Fe", "2h", 0.5, 0.5, 0.167]], "relaxed_in": "r²SCAN", "starting_structure": "a calculated one from the Alexandria database"}, "values": {"plasma_frequency_eV": 4.37, "rms_fermi_velocity_1e5_m_per_s": 4.65, "resistivity_times_mean_free_path_1e-16_ohm_m2": 12.7, "lowest_plasma_frequency_eV": 4.16, "highest_plasma_frequency_eV": 4.48, "resistivity_times_mean_free_path_along_best_axis_1e-16_ohm_m2": 12.2, "resistivity_times_mean_free_path_along_worst_axis_1e-16_ohm_m2": 14.0, "spin_polarisation_of_current_percent": 80}, "ground_state": {"method": "r²SCAN", "program": "dft", "energy_above_hull_meV_per_atom": 29, "magnetic_order": "ferrimagnetic"}, "notes_on_the_results": {"notes": ["The plasma frequency is 4.48 eV in the ab plane and 4.16 along c, with a root mean square of 4.37.", "The resistivity times λ is 12.2 × 10⁻¹⁶ Ω m² in the ab plane and 14.0 along c, with a harmonic mean of 12.7.", "The mean plasma frequency is 4.16 eV for the majority spin and 1.37 eV for the minority spin, which add in squares. In these sums the two spins have 0.35 and 0.10 states per eV and atom, with root-mean-square velocities of 4.98 and 3.14 × 10⁵ m/s. With one relaxation time, the current's spin polarisation is 80%, in favour of the majority spin."]}, "run_times": {"this_property": ["r²SCAN single point with band energies (6 atoms, 1,152 k-points, bands at 105 k-points, spin-polarised): 24 s on 4 vCPUs (AMD EPYC).", "r²SCAN single point with band energies, 4 runs (6 atoms, 1,152 k-points, spin-polarised): from 11 s (bands at 320 k-points) to 20 s (bands at 576 k-points) on 16 vCPUs (AMD EPYC), summing to 58 s.", "BoltzTraP2, band interpolation and Boltzmann transport, 3 runs (6 atoms): from 11 s (13 bands, 234 irreducible k-points) to 14 s (13 bands, 576 irreducible k-points) on 4 vCPUs (AMD EPYC), summing to 38 s.", "Together these used 20 vCPU-minutes."]}}